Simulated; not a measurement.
{"formula": "Ce3Sn", "space_group": "Pm-3m", "property": "magnetic moments under pressure", "method": {"name": "r²SCAN, from cells of slightly less and more volume with the shape and atoms relaxed, at 0 K", "program": "dft", "known_error": "In our tests of r²SCAN on three strongly magnetic metals, the net moment's fall with pressure was within 12% of the measured one in two of them, but three times too small in YFe₂, and in 29 crystals whose d ln m/d ln V was 1 or more, another meta-GGA found no magnetic order in half, and typically differed by a factor of two in the rest."}, "notes": ["The values leave out spin–orbit coupling.", "The remaining notes are on the crystal's structure and ground state.", "r²SCAN leaves the 4f electron of trivalent Ce at the Fermi level, which can make an insulator a metal. A partly filled 4f shell has several states in r²SCAN, and a calculation can end in one that is up to 0.1 eV per atom above the lowest.", "r²SCAN can give a metal moments that are too large, or that the real one lacks, and can choose the wrong order."], "values": {"log_moment_slope_with_log_volume": 1.81, "hydrostatic_bulk_modulus_GPa": 38.3}, "structure": {"cell": {"a": 4.874}, "sites": [["Ce", "3c", 0, 0.5, 0.5], ["Sn", "1a", 0, 0, 0]], "relaxed_in": "r²SCAN", "starting_structure": "a measured one from the Crystallography Open Database"}, "ground_state": {"method": "r²SCAN", "program": "dft", "energy_above_hull_meV_per_atom": 0, "magnetic_order": "ferromagnetic"}, "notes_on_the_results": {"notes": ["With 2% less and more volume (steps of 0.02 in ln V), and the shape and atoms relaxed, in the same magnetic order, the pressure changes by +0.79 and −0.75 GPa, which is a bulk modulus of 38.3 GPa.", "The integral of the spin density's size, which is 1.32 μB per atom, changes by −3.85% when squeezed and by +3.38% when stretched, so d ln m/d ln V is 1.81. The net moment changes by −0.180 and +0.157 μB per formula unit."]}, "run_times": {"this_property": ["r²SCAN relaxation in a fixed cell, 3 runs (4 atoms, 2,048 k-points, spin-polarised, 1 step): 26 to 47 s each on 16 vCPUs (AMD EPYC), summing to 1.7 min."]}}